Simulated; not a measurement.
{"formula": "C6H6N4NiS2", "space_group": "P2_12_12_1", "property": "Bader charges", "method": {"name": "r²SCAN+rVV10, with Bader's analysis of the density", "program": "our DFT code", "known_error": "In our tests on over 100 crystals, our DFT code's and VASP's mean charges of an element differed by 0.01 e in the median, and by about 0.3 e at most, in perchlorates, where our DFT code's match a calculation with all the electrons."}, "notes": ["Sites are numbered by element in the order of the structure's list, and are given only where an element's atoms differ by 0.05 e or more.", "A Bader charge is not an oxidation state: in a salt it's usually smaller, and in an alloy it also counts how the atoms share the space.", "Our own script averages the atoms' charges, and gives any maximum of the density on a bond between two like atoms of a non-metal or metalloid to those atoms.", "The remaining notes are on the crystal's structure and ground state.", "Without a U, the gap in r²SCAN+rVV10 of a compound with moments on an open d shell can be several times too narrow.", "r²SCAN+rVV10 can choose the wrong magnetic order, or give one to a crystal that really has none."], "caution": "The crystal's structure or ground state is in some doubt; see the notes after the results.", "values": {"mean_charges_e": {"Ni": 1.26, "C": 0.53, "N": -1.38, "H": 0.11, "S": 0.19}, "charges_of_unlike_sites_e": {"C1": 0.56, "C2": 0.06, "C3": 1.0, "C4": 0.05, "C5": 0.56, "C6": 0.99}, "mean_basin_volumes_Å3": {"Ni": 9.2, "C": 10.0, "N": 18.0, "H": 6.0, "S": 27.7}}, "structure": {"cell": {"a": 8.855, "b": 8.934, "c": 11.81}, "sites": [["Ni", "4a", 0.102, 0.1624, 0.1274], ["C", "4a", 0.0439, 0.3413, 0.3559], ["C", "4a", 0.0674, 0.5685, 0.8759], ["C", "4a", 0.0772, 0.9948, 0.629], ["C", "4a", 0.194, 0.3627, 0.6317], ["C", "4a", 0.2225, 0.8035, 0.3937], ["C", "4a", 0.248, 0.487, 0.1243], ["N", "4a", 0.0017, 0.9632, 0.1332], ["N", "4a", 0.0981, 0.7643, 0.3787], ["N", "4a", 0.1938, 0.9387, 0.6328], ["N", "4a", 0.2042, 0.366, 0.1208], ["H", "4a", 0.0694, 0.642, 0.9498], ["H", "4a", 0.0852, 0.6352, 0.7996], ["H", "4a", 0.0743, 0.3676, 0.654], ["H", "4a", 0.1573, 0.4855, 0.8839], ["H", "4a", 0.2055, 0.3053, 0.5504], ["H", "4a", 0.2573, 0.3011, 0.6959], ["S", "4a", 0.1089, 0.1711, 0.3416], ["S", "4a", 0.1025, 0.147, 0.9154]], "relaxed_in": "r²SCAN+rVV10", "starting_structure": "a measured one from the Crystallography Open Database"}, "ground_state": {"method": "r²SCAN+rVV10", "program": "our DFT code", "energy_above_hull_meV_per_atom": 266, "magnetic_order": "ferromagnetic"}, "notes_on_the_results": {"notes": ["The remaining notes are on the crystal's structure and ground state.", "Its volume ends 6% smaller than in the measured structure from which it began."]}, "run_times": {"this_property": ["Our DFT code, r²SCAN+rVV10 single point with Bader charges (76 atoms, 64 k-points, spin-polarised): 4.3 min on 16 vCPUs (AMD EPYC)."]}}